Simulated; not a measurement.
{"formula": "Ge2TeSe", "space_group": "Pm", "property": "point defect", "of": {"defect": "As on Ge's site", "site": ["Ge", "1b", 0.4645, 0.5, 0.4688]}, "method": {"name": "r²SCAN+rVV10 supercell at one k-point, searched from several starting structures in PBEsol, corrected for its size, and set against HSE06's band edges", "program": "VASP 6.6.1, with our DFT code for the band edges and the permittivity, and pydefect 0.10.1 for the correction", "known_error": "Twenty donors' levels were 0.15 eV from measured ones on average, but the seven deeper than 0.1 eV were 0.4 off and the worst 1.4; formation energies were 0.5 eV off for Schottky and Frenkel pairs, nearly all in halides, and a like calculation of neutral oxygen vacancies was 0.8 eV off; those tests had no host whose gap r²SCAN closes."}, "caution": "Some of these results are doubtful; see the notes after them.", "structure": {"cell": {"a": 4.276, "b": 4.045, "c": 5.91, "beta": 94.32}, "sites": [["Ge", "1a", 0, 0, 0], ["Ge", "1b", 0.4645, 0.5, 0.4688], ["Te", "1a", 0.9223, 0, 0.5162], ["Se", "1b", 0.3965, 0.5, 0.03]], "relaxed_in": "r²SCAN+rVV10", "starting_structure": "an ordered model of a disordered alloy, made by putting other elements into a structure from the Materials Project or the Crystallography Open Database and relaxing it with the learned potential PET-OMat"}, "values": {"host_band_gap_eV": 0.2, "stable_charges": [1, -1], "further_charges_may_be_stable": true, "transition_levels": [{"charges": "+1/-1", "above_valence_band_eV": 0.17, "below_conduction_band_eV": 0.03}], "formation_energy_with_fermi_level_at_valence_band_top_eV": {"+1": 0.64, "-1": 0.98}, "formation_energy_with_fermi_level_in_mid_gap_eV": 0.74, "growth_for_these_energies": {"favours_the_defect": "most", "chemical_potentials_from_elements_at_0_K_eV": {"As": -0.13, "Ge": -0.07}, "in_equilibrium_with": ["the phases into which the crystal would decompose, in its place", "solid GeTe from Alexandria", "solid GeSe₂ from the Materials Project", "solid GeAsSe from the Materials Project"]}}, "ground_state": {"method": "r²SCAN+rVV10", "program": "our DFT code", "energy_above_hull_meV_per_atom": 58, "magnetic_order": "none"}, "notes_on_the_results": {"notes": ["Charges from +1 to −1 were calculated, in a supercell of 48 atoms whose images lie 11.1 Å apart. There, at one mean-value k-point, away from Γ, VASP relaxed ten defect structures with PBEsol, and then, with r²SCAN+rVV10, the best at each charge that the defect held. A relaxation stops, often at its first step in the second functional, once it is predicted to gain under 4 meV more in the first or 8 meV in the second, and that gain is counted. One that runs out of steps may have up to 50 meV left. The size correction (after Kumagai and Oba) uses a static permittivity of 37 to 99 by axis, from our DFT code's perturbation theory with r²SCAN. That functional gives this crystal next to no gap, so the permittivity is a rough one, from a coarse k-mesh that avoids the points of high symmetry. Of two sites it is on the one that is lowest at a charge of +1, by 0.22 eV in PBEsol. Its other charges were started only there, and on another site its levels may differ.", "Aligned by the mean electrostatic potential, HSE06's valence-band top lies 0.05 eV below r²SCAN+rVV10's, and its conduction-band bottom 0.13 eV above r²SCAN+rVV10's, whose gap is 0.03 eV with the supercell's settings. Since its bands meet or nearly do, r²SCAN+rVV10's edges needn't be the same states as HSE06's, so whatever rests on them is rough. Spin–orbit coupling is left out, and may narrow that gap by up to a few tenths of an eV. Unless it is said below, a deep level stays put while those edges move, so its depth changes by that edge's shift.", "The level (+1/−1) takes more than one electron at once, but there the charge 0 lies 0.03 eV higher by a hydrogen-like estimate, so near that a negative U isn't shown.", "At a charge of +1, it has 1 Se at 2.47 Å and 4 Te at 2.74 to 3.14 Å, where Ge had 1 Se at 2.59 Å and 4 Te at 2.81 to 3.10 Å. At a charge of −1, it has 4 Te at 2.66 to 3.16 Å and 2 Se at 3.24 Å, where Ge had 2 Se at 2.59 to 3.35 Å and 4 Te at 2.81 to 3.10 Å, and lies 0.3 Å off the site.", "These energies put the crystal 58 meV per atom above its competing phases of other formulas, so it is taken as level with them, which narrows the chemical potentials' range or fixes them.", "No growth is in equilibrium with so unstable a crystal. Its own atoms' chemical potentials are on average 0.06 eV higher than those that are used, and one element's may be several times that, which would shift the formation energies, but not the levels.", "The level (+1/−1) lies so near the conduction-band bottom that the charge −1 may not be stable. Only the nearest neighbours are listed, so longer bonds may be left out.", "The remaining notes are on the crystal's structure and ground state.", "The ground state's bands, in r²SCAN+rVV10, touch or overlap only slightly, and that functional can close a real gap."]}, "run_times": {"this_property": ["Our DFT code, r²SCAN single point, 2 runs (4 atoms): 5 s (90 k-points) and 8 s (350 k-points) on 4 vCPUs (AMD EPYC).", "Our DFT code, r²SCAN single point with band energies, 6 runs (4 atoms): from 6 s (216 k-points, bands at 20 k-points) to 15 s (216 k-points, bands at 339 k-points) on 4 vCPUs (AMD EPYC), summing to 53 s.", "Our DFT code, r²SCAN single point with band energies (4 atoms, 216 k-points, bands at 2,024 k-points): 24 s on 16 vCPUs (AMD EPYC).", "Our DFT code, HSE06 single point with band energies, 4 runs (4 atoms, 168 k-points): from 54 s (bands at 3 k-points) to 3.1 min (bands at 9 k-points) on 16 vCPUs, summing to 6.4 min.", "Our DFT code, r²SCAN DFPT permittivity and Born charges with their ground state (4 atoms, 72 k-points): 79 s on 4 vCPUs (AMD EPYC).", "Our DFT code, r²SCAN DFPT Γ-point phonons with their ground state (4 atoms, 72 k-points): 3.1 min on 4 vCPUs (AMD EPYC).", "pydefect, finite-size charge corrections, 9 runs: 3 s each on 4 vCPUs (AMD EPYC), summing to 27 s.", "Its runs, timed or not, include those on the perfect crystal, and any on an element, but not those behind its hull of competing phases."]}}